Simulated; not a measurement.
{"formula": "ZnMnSn2O6", "space_group": "R3", "property": "magnetic ground state among collinear orders", "method": {"name": "r²SCAN+U (U = 1.7 eV on Mn)", "program": "dft", "known_error": "On oxides and halides with a U in our tests, it told rightly whether a magnet has a net moment or is an antiferromagnet in 158 of 184, missed measured ordered moments by 0.3 μB on average, and gave an order to 10 of 11 that really have none. Its competing phases and elements may have used one too. Put on one zero, their energies agreed within 0.13 meV per atom in nine of ten, but about one magnetic run in fifty ended in another state."}, "notes": ["The moments are spins alone, and a site's is that within a sphere whose radius is about 0.4 of its atom's shortest bond.", "The values with spin–orbit coupling rest on a further run, with no atom moved and the spins started along c. All the others leave it out.", "In our tests on oxides of divalent Mn or Ni, the gap in r²SCAN with a U was mostly too narrow, by up to 1.8 eV."], "caution": "Some of these results are doubtful; see the notes after them.", "structure": {"cell": {"a": 5.34, "c": 14.278}, "sites": [["Zn", "3a", 0, 0, 0], ["Mn", "3a", 0, 0, 0.2718], ["Sn", "3a", 0, 0, 0.4848], ["Sn", "3a", 0, 0, 0.786], ["O", "9b", 0.0058, 0.6978, 0.3885], ["O", "9b", 0.0453, 0.3595, 0.5493]], "relaxed_in": "r²SCAN+U (U = 1.7 eV on Mn)", "starting_structure": "a calculated one, made by putting other elements into a structure from the Materials Project or the Crystallography Open Database and relaxing it with the learned potential PET-OMat"}, "values": {"magnetic_order": "antiferromagnetic", "kind_of_order_is_decided_in_this_method": true, "net_moment_μB_per_formula_unit": 0.0, "site_moments_μB": {"Mn": [4.2, -4.2]}, "with_spin_orbit": {"sizes_of_spin_moments_μB": {"Mn": 4.2}}, "without_it_on_the_same_k_points": {"sizes_of_spin_moments_μB": {"Mn": 4.2}}, "list_of_orders": [{"order": "the ground state's order (spins opposed in 2/3 of the Mn–Mn pairs at 5.34 Å and 2/3 at 5.67 Å)", "energy_meV_per_magnetic_atom": -1.3}, {"order": "spins opposed in none of the Mn–Mn pairs at 5.34 Å and all at 5.67 Å", "energy_meV_per_magnetic_atom": -1.2}, {"order": "spins opposed in 2/3 of the Mn–Mn pairs at 5.34 Å and 1/3 at 5.67 Å", "energy_meV_per_magnetic_atom": -0.8}, {"order": "parallel spins", "energy_meV_per_magnetic_atom": 0}]}, "ground_state": {"method": "r²SCAN+U", "program": "dft", "energy_above_hull_meV_per_atom": 33}, "notes_on_the_results": {"notes": ["By their coarse meshes of k-points, the list's energies can be several meV off.", "Spins are opposed in 2/3 of the Mn–Mn pairs at 5.34 Å and in 2/3 at 5.67 Å. The spins form alternating (012) layers, 3.9 Å apart.", "This is the lowest state found from four collinear starts. The list's distances and energies, per Mn, are from rougher runs with fewer k-points, on the structure relaxed from parallel spins. With the full k-points, and relaxed only where that promised a gain, this state lies 1.3 meV per Mn below parallel spins. Relaxing this order promised next to no gain, so its structure is the one to which the parallel start relaxed."]}}